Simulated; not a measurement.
{"formula": "Ba3HfF10", "space_group": "Cmcm", "property": "relaxed structure and formation energy", "method": {"name": "r²SCAN", "program": "dft", "known_error": "On oxides and halides in our tests, it missed measured formation enthalpies by 0.07 eV per atom and volumes by 1% on average. Its competing phases and elements may have used any of our builds. Put on one zero, their energies agreed within 0.13 meV per atom in nine of ten, but about one magnetic run in fifty ended in another state."}, "notes": ["A learned potential took the relaxation's first steps, and DFT finished it. No distortion of lower symmetry was looked for, except any that an order of spins or orbitals brings, so the crystal may be unstable against one.", "The values with spin–orbit coupling rest on a further run, with no atom moved. All the others leave it out.", "The hull is built from a list of measured and predicted phases of these elements, in the same method. Most of those were relaxed by a learned potential and then loosely by DFT, which in a few left the potential's cell as it was.", "In our tests the cohesive energies of 22 transition metals missed by 0.4 eV per atom on average, and a compound carries its elements' errors in proportion.", "A label such as Ba1 counts that element's sites, in the structure's order.", "The formation energy is relative to bcc Ba, hcp Hf and F₂ molecules.", "Our list of phases has no other structure of this formula, so none was compared.", "The gap of a halide in r²SCAN is typically 25 to 35% too narrow, by our tests."], "structure": {"cell": {"a": 10.964, "b": 13.302, "c": 6.084}, "sites": [["Ba", "4c", 0, 0.1117, 0.25], ["Ba", "8g", 0.2133, 0.3884, 0.25], ["Hf", "4c", 0, 0.68, 0.25], ["F", "8e", 0.1387, 0, 0], ["F", "8f", 0, 0.3976, 0.0394], ["F", "8g", 0.1621, 0.5961, 0.25], ["F", "16h", 0.1165, 0.2315, 0.5412]], "relaxed_in": "r²SCAN", "before_relaxation": {"source": "a guess, made by putting other elements into another crystal's structure, and relaxing or resizing it with learned potentials", "space_group": "Cmcm", "cell": {"a": 10.967, "b": 13.288, "c": 6.069}, "sites": [["Ba", "4c", 0, 0.1113, 0.25], ["Ba", "8g", 0.2134, 0.388, 0.25], ["Hf", "4c", 0, 0.6805, 0.25], ["F", "8e", 0.139, 0, 0], ["F", "8f", 0, 0.3981, 0.0391], ["F", "8g", 0.1628, 0.5973, 0.25], ["F", "16h", 0.1165, 0.231, 0.5403]]}}, "values": {"formation_energy_eV_per_atom": -4.217, "energy_above_hull_meV_per_atom": 4, "cohesive_energy_eV_per_atom": 5.74, "band_gap_eV": 7.41, "gap_is_direct": false, "least_direct_gap_eV": 7.43, "density_g_per_cm3": 5.84, "volume_Å3_per_atom": 15.85, "magnetic_order": "none", "formation_energy_with_spin_orbit_eV_per_atom": -4.216, "band_gap_with_spin_orbit_eV": 7.4, "least_direct_gap_with_spin_orbit_eV": 7.41, "dimensions_of_bonding": 3, "is_polar": false, "nearest_neighbours_Å": {"Hf–F": 2.04, "Ba–F": 2.61}, "neighbours": {"Ba1": "8 F (4 at 2.61 and 4 at 2.70 Å) [BaF₈ cube]", "Ba2": "11 F at 2.67 to 3.10 Å", "Hf": "8 F (2 at 2.04, 2 at 2.10 and 4 at 2.15 Å) [HfF₈ square antiprism]", "F1": "4 Ba (2 at 2.61 and 2 at 2.67 Å)", "F2": "1 Hf at 2.04 Å and 2 Ba at 2.67 Å", "F3": "1 Hf at 2.10 Å and 3 Ba (1 at 2.82 and 2 at 3.10 Å)", "F4": "1 Hf at 2.15 Å and 3 Ba (1 at 2.70, 1 at 2.76 and 1 at 2.94 Å)"}, "shortest_distances_of_other_pairs_Å": {"Ba–Hf": 3.94}, "lowest_mixture_of_other_formulas": [{"formula": "Ba2HfF8", "space_group": "Pnma", "share_of_atoms": 0.786, "formation_energy_eV_per_atom": -4.231, "structure_is_by_analogy": true}, {"formula": "BaF2", "space_group": "Fm-3m", "share_of_atoms": 0.214, "formation_energy_eV_per_atom": -4.183, "structure_is_from": "the Materials Project"}], "energy_above_that_mixture_meV_per_atom": 4}, "notes_on_the_results": {"notes": ["Through its 8 F, Ba1 shares edges with 10 Ba and 2 Hf. Through its 11 F, Ba2 shares faces with 2 Ba and 2 Hf, edges with 7 Ba and 1 Hf, and corners with 2 Ba and 1 Hf. Through its 8 F, Hf shares faces with 4 Ba, edges with 4 Ba, and corners with 2 Ba.", "The relaxed crystal is itself among the listed phases, one built by analogy with a form of Ba₃ZrF₁₀.", "No moments survive from a start with parallel spins.", "The band gap is indirect, from the zone-boundary point k = (0, 1, 0) to Γ. The least direct gap lies at Γ. Here k is in the reciprocal axes of the conventional cell."]}, "run_times": {"relaxation_and_ground_state": ["The learned potential PET-MAD, first guess at the structure, which DFT may not use (28 atoms): 8 s on 4 vCPUs (Intel Xeon).", "r²SCAN single point, 2 runs (28 atoms): 18 s (16 k-points) and 24 s (24 k-points, spin-polarised) on 4 vCPUs (AMD EPYC).", "r²SCAN single point (28 atoms, 90 k-points): 15 s on 16 vCPUs (AMD EPYC).", "r²SCAN relaxation (28 atoms, 24 k-points, 5 steps): 10 s on 16 vCPUs (AMD EPYC).", "r²SCAN single point with band energies (28 atoms, 24 k-points, bands at 49 k-points): 16 s on 16 vCPUs (AMD EPYC).", "r²SCAN single point with band energies (28 atoms, 24 k-points, bands at 8 k-points): 23 s on 4 vCPUs (AMD EPYC).", "r²SCAN+SOC single point with band energies (28 atoms, 16 k-points, bands at 13 k-points): 24 s on 16 vCPUs (AMD EPYC).", "Together these used 22 vCPU-minutes."]}}